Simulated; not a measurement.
{"material": "amorphous SiO₂/largely crystalline HfO₂ with an oxide layer of 50% La and 50% U", "family": "dipole layers between amorphous silica and largely crystalline hafnia", "design": {"dopant": "U", "codopant": "La", "share": 50}, "added_cations_1e14_per_cm2": {"La": 3.63, "U": 3.63}, "method": "Learned potentials made this structure. NEP89 quenched the two films, and PET-MAD relaxed them, and then, with every mass set to 25 u, melted the middle of the stack at 5000 K, held it at 3200 K for 4.5 ps, cooled it to 1400 K in 9 ps and then to 100 K, and relaxed it. r²SCAN at 500 eV (PAW, Γ point, dipole correction) then relaxed it for up to 12 steps, towards 0.12 eV/Å. Atoms tagged 0 stayed where the potentials put them, and those tagged 2 moved as one body. The undoped stacks' and crystalline oxides' values were calculated beforehand in the DFT code, with the same PAW files. A threshold shift is the vacuum step of a blank, which is the same stack with a layer of HfO₂, less this stack's.", "check_against_measurements": "This method missed its check: for six elements, differences between mean shifts were 0.32 V off, where 0.25 was allowed and predicting no change gives 0.44. That supports a large change's direction, and not its size. The other quantities are unchecked. No measured shift was compared for U.", "limits": "There is no silicon channel, gate metal or fixed charge, and the layer was put at the interface by hand. The potentials have no explicit long-range electrostatics. PET-MAD's energies favour large dipoles more than r²SCAN's do, so it probably exaggerates differences between layers. The slab's free faces can set its gap. The melt's height is fixed by an assumed volume for each oxide, which the added thickness mostly repeats.", "note": "This is one small glass. Its step scatters from glass to glass by 0.6 to 1.2 V, depending on the layer, so only the mean of many is a prediction. A state's shares are as the DFT code divides it among the atoms, and another division would give other shares.", "zero_of_the_shifts": "The blank only adds HfO₂ to HfO₂, which should shift nothing, yet its vacuum step lies 0.26 ± 0.05 V from that of the stack with no layer, for an unknown cause. So the zero of these shifts is unsure by about that much, and those from the blank were mostly more negative than the measured ones.", "threshold_shift_of_all_cells_V": {"mean": -0.339, "standard_error": 0.064, "cells": 125, "mean_from_the_stack_with_no_layer": -0.081}, "r2SCAN": {"vacuum_step_hafnia_less_silica_eV": -0.543, "slab_gap_eV": 1.111, "highest_filled_state_shares": {"O": 0.94, "Si": 0.0, "Hf": 0.05, "La": 0.0, "U": 0.0}, "lowest_empty_state_shares": {"O": 0.08, "Si": 0.0, "Hf": 0.0, "La": 0.0, "U": 0.91}, "threshold_shift_V": -1.134, "largest_force_left_eV_per_angstrom": 0.111, "dopants": {"La": {"effective_coordination_number": 4.55, "oxygen_bond_angstrom": 2.383, "share_of_its_oxygens_on_Si": 0.5, "share_of_its_oxygens_on_Hf": 0.5}, "U": {"effective_coordination_number": 3.79, "oxygen_bond_angstrom": 1.985, "share_of_its_oxygens_on_Si": 0.21, "share_of_its_oxygens_on_Hf": 0.58}}, "Si_O_Si_bridges": 41, "oxygens_on_one_Si": 14, "O_O_bonds": 0}, "structure_from_the_learned_potentials": {"cell_angstrom": [10.5, 10.5, 30.0], "elements": "O O O O Si O O Si Si Si O O Si O O O O Si Si O O O O O Si Si O Si O O O O O Si Si Si O Si Si Si Si O O O O O O Si O O O O O O O O O O Si Si Si O O Si O O Si O O O Si O O O Hf O O Hf O O O Hf O O Hf O Hf Hf O O O O Hf Hf Hf O O O Hf Hf O O O O O O O Hf Hf Hf Hf O O Hf Hf O O O O Hf O O Hf Hf O Hf O Hf O O O Hf O O O O O O Hf O O O O O O O O La La O O U La O O O O O O La U O O O O O U O O U", "tags": "01001011111001110110111010011010100000000111001001101010000100000110111021211212122221222112111221122222221111111222111112112112121212122222121111111111111111111111111111", "positions_angstrom": [[6.782, 2.084, 7.437], [4.726, 4.702, 19.831], [2.41, 1.189, 8.234], [6.141, 0.869, 5.197], [5.671, 9.354, 16.503], [6.708, 7.78, 6.465], [8.297, 9.514, 12.432], [9.142, 2.169, 11.203], [10.488, 4.478, 9.557], [9.647, 8.627, 12.159], [0.496, 5.536, 10.704], [4.824, 8.987, 5.318], [7.979, 6.825, 6.884], [4.946, 2.268, 11.812], [4.968, 5.696, 10.006], [9.609, 8.167, 10.586], [10.348, 5.186, 8.119], [2.717, 0.338, 9.58], [8.292, 7.504, 9.844], [9.706, 1.882, 7.839], [1.133, 3.356, 9.335], [0.924, 0.026, 14.76], [8.057, 6.02, 10.382], [5.014, 4.557, 7.634], [6.841, 8.986, 11.915], [10.426, 5.354, 6.503], [1.465, 5.712, 6.052], [0.926, 5.003, 12.185], [2.096, 9.383, 9.309], [2.702, 5.34, 8.329], [9.298, 3.55, 10.234], [10.083, 3.88, 5.947], [9.993, 4.508, 12.903], [9.359, 0.531, 8.674], [7.016, 2.098, 5.824], [4.957, 0.007, 5.925], [5.346, 5.989, 5.375], [6.513, 0.741, 8.294], [1.21, 9.049, 7.957], [5.143, 7.518, 5.985], [9.977, 2.309, 6.293], [7.041, 8.464, 10.371], [2.1, 1.39, 10.73], [1.717, 5.826, 13.286], [9.336, 6.486, 6.008], [7.905, 10.429, 8.312], [4.152, 0.124, 10.221], [2.366, 6.455, 7.202], [0.948, 1.643, 5.958], [3.698, 4.154, 14.618], [6.248, 1.346, 9.755], [7.331, 5.355, 7.073], [10.218, 2.009, 12.5], [8.602, 1.874, 5.484], [3.705, 3.443, 9.703], [1.222, 7.476, 7.748], [6.362, 3.542, 5.424], [3.753, 7.246, 6.848], [2.174, 0.802, 6.638], [2.296, 3.035, 10.382], [5.979, 4.816, 6.354], [10.334, 9.829, 8.233], [5.356, 10.391, 7.523], [4.13, 4.898, 8.95], [1.809, 9.721, 6.61], [3.117, 8.683, 13.218], [5.329, 0.93, 11.036], [3.577, 0.885, 5.818], [9.503, 0.912, 10.233], [5.43, 6.448, 14.949], [10.09, 3.114, 13.812], [8.545, 7.534, 8.203], [7.68, 5.565, 22.976], [5.746, 1.797, 21.084], [2.428, 6.684, 23.273], [9.182, 10.034, 17.478], [0.716, 1.248, 19.162], [9.43, 1.432, 23.274], [5.983, 7.281, 20.988], [7.678, 8.091, 22.784], [7.138, 9.392, 15.711], [4.178, 4.1, 24.373], [4.17, 2.844, 22.79], [5.928, 8.057, 24.736], [2.428, 1.435, 23.274], [2.238, 4.002, 20.192], [5.93, 6.683, 23.268], [4.177, 9.35, 24.371], [2.431, 5.25, 24.803], [4.409, 9.06, 15.564], [4.543, 9.889, 19.887], [0.675, 8.091, 22.787], [4.113, 3.018, 20.682], [2.002, 4.872, 15.156], [2.659, 0.324, 19.358], [5.931, 5.249, 24.797], [0.676, 2.841, 22.792], [0.446, 9.692, 12.257], [5.083, 3.09, 13.703], [5.929, 1.433, 23.273], [9.429, 2.805, 24.745], [2.426, 8.057, 24.742], [5.928, 10.497, 24.8], [2.429, 10.499, 24.801], [4.178, 0.318, 22.981], [7.678, 2.841, 22.789], [10.163, 4.025, 19.02], [8.212, 8.242, 17.119], [5.979, 0.791, 19.328], [9.219, 0.427, 19.346], [4.074, 8.123, 20.66], [2.694, 6.855, 15.414], [7.707, 2.343, 11.788], [0.678, 9.346, 24.372], [7.679, 9.345, 24.37], [9.429, 10.496, 24.801], [7.244, 4.593, 18.134], [9.447, 6.818, 21.201], [7.378, 9.905, 19.974], [7.891, 8.07, 20.66], [6.283, 4.552, 13.027], [7.679, 0.316, 22.983], [2.847, 5.452, 18.926], [0.65, 2.699, 20.562], [9.428, 8.054, 24.739], [0.717, 7.781, 20.665], [9.522, 1.604, 21.087], [7.68, 4.099, 24.369], [4.427, 5.205, 17.371], [9.427, 5.248, 24.799], [1.006, 6.521, 19.086], [0.679, 4.098, 24.376], [2.406, 1.652, 21.146], [5.927, 2.808, 24.741], [3.194, 1.413, 13.589], [0.679, 0.314, 22.982], [0.68, 5.563, 22.983], [2.427, 2.808, 24.746], [9.43, 6.682, 23.27], [4.17, 8.093, 22.787], [4.089, 1.829, 19.058], [4.177, 5.567, 22.982], [6.22, 7.832, 12.883], [1.068, 3.099, 14.453], [10.164, 7.456, 17.048], [1.783, 4.87, 17.268], [10.265, 5.144, 15.786], [7.73, 1.329, 16.132], [7.949, 6.02, 14.02], [4.032, 7.118, 18.94], [9.778, 9.13, 20.171], [4.25, 7.466, 14.04], [1.521, 8.749, 16.192], [6.012, 2.106, 15.008], [6.069, 8.123, 17.534], [7.985, 7.111, 18.874], [8.864, 2.884, 14.766], [5.67, 0.234, 17.338], [2.171, 9.211, 20.494], [6.705, 4.24, 10.73], [1.656, 0.563, 13.077], [1.946, 3.731, 11.799], [2.527, 6.76, 21.166], [7.856, 6.469, 16.243], [5.888, 10.284, 12.001], [9.627, 7.453, 13.24], [10.113, 5.459, 17.682], [7.725, 1.598, 18.584], [2.404, 9.94, 17.686], [5.975, 5.928, 18.228]]}, "structure_after_r2SCAN": {"cell_angstrom": [10.5, 10.5, 30.0], "elements": "O O O O Si O O Si Si Si O O Si O O O O Si Si O O O O O Si Si O Si O O O O O Si Si Si O Si Si Si Si O O O O O O Si O O O O O O O O O O Si Si Si O O Si O O Si O O O Si O O O Hf O O Hf O O O Hf O O Hf O Hf Hf O O O O Hf Hf Hf O O O Hf Hf O O O O O O O Hf Hf Hf Hf O O Hf Hf O O O O Hf O O Hf Hf O Hf O Hf O O O Hf O O O O O O Hf O O O O O O O O La La O O U La O O O O O O La U O O O O O U O O U", "tags": "01001011111001110110111010011010100000000111001001101010000100000110111021211212122221222112111221122222221111111222111112112112121212122222121111111111111111111111111111", "positions_angstrom": [[6.782, 2.084, 7.437], [5.421, 4.943, 19.64], [2.41, 1.189, 8.234], [6.141, 0.869, 5.197], [6.173, 9.463, 16.378], [6.708, 7.78, 6.465], [8.327, 9.484, 12.417], [9.217, 2.21, 11.173], [10.588, 4.508, 9.557], [9.658, 8.569, 12.163], [0.702, 5.595, 10.628], [4.824, 8.987, 5.318], [7.979, 6.825, 6.884], [4.913, 2.275, 11.77], [4.939, 5.69, 10.024], [9.627, 8.13, 10.587], [10.348, 5.186, 8.119], [2.741, 0.325, 9.566], [8.301, 7.5, 9.84], [9.706, 1.882, 7.839], [1.192, 3.347, 9.334], [0.866, 0.14, 14.719], [8.051, 6.021, 10.38], [5.014, 4.557, 7.634], [6.861, 9.028, 11.873], [10.426, 5.354, 6.503], [1.465, 5.712, 6.052], [1.214, 5.109, 12.101], [2.11, 9.376, 9.301], [2.702, 5.34, 8.329], [9.388, 3.609, 10.25], [10.083, 3.88, 5.947], [10.295, 4.656, 12.835], [9.359, 0.531, 8.674], [7.016, 2.098, 5.824], [4.957, 0.007, 5.925], [5.346, 5.989, 5.375], [6.513, 0.741, 8.294], [1.21, 9.049, 7.957], [5.143, 7.518, 5.985], [9.977, 2.309, 6.293], [7.066, 8.494, 10.337], [2.155, 1.381, 10.722], [2.068, 5.903, 13.193], [9.336, 6.486, 6.008], [7.905, 10.429, 8.312], [4.175, 0.086, 10.215], [2.366, 6.455, 7.202], [0.948, 1.643, 5.958], [3.824, 4.057, 14.719], [6.235, 1.375, 9.734], [7.331, 5.355, 7.073], [10.325, 2.081, 12.442], [8.602, 1.874, 5.484], [3.765, 3.396, 9.615], [1.222, 7.476, 7.748], [6.362, 3.542, 5.424], [3.753, 7.246, 6.848], [2.174, 0.802, 6.638], [2.38, 3.012, 10.35], [5.979, 4.816, 6.354], [10.334, 9.829, 8.233], [5.356, 10.391, 7.523], [4.13, 4.898, 8.95], [1.809, 9.721, 6.61], [3.003, 9.035, 13.547], [5.33, 0.942, 11.009], [3.577, 0.885, 5.818], [9.545, 0.93, 10.223], [5.439, 6.383, 14.683], [10.291, 3.246, 13.677], [8.545, 7.534, 8.203], [8.385, 5.745, 22.696], [6.45, 2.0, 20.794], [3.133, 6.864, 22.992], [9.863, 9.975, 17.24], [1.388, 1.452, 18.887], [10.135, 1.613, 22.994], [6.684, 7.477, 20.642], [8.383, 8.272, 22.504], [7.586, 9.496, 15.483], [4.883, 4.281, 24.092], [4.875, 3.024, 22.509], [6.634, 8.237, 24.455], [3.133, 1.616, 22.994], [2.931, 4.192, 19.955], [6.635, 6.863, 22.987], [4.883, 9.53, 24.09], [3.136, 5.43, 24.522], [4.908, 9.002, 15.509], [5.23, 10.091, 19.616], [1.38, 8.271, 22.506], [4.805, 3.214, 20.424], [2.175, 4.88, 15.137], [3.361, 0.547, 19.085], [6.637, 5.429, 24.516], [1.382, 3.022, 22.511], [0.478, 9.61, 12.266], [5.153, 3.07, 13.652], [6.634, 1.613, 22.992], [10.134, 2.986, 24.464], [3.131, 8.238, 24.462], [6.634, 10.677, 24.519], [3.135, 10.679, 24.52], [4.883, 0.498, 22.7], [8.383, 3.021, 22.508], [10.767, 4.283, 19.16], [8.704, 8.342, 16.795], [6.657, 0.971, 19.071], [9.904, 0.611, 19.056], [4.762, 8.323, 20.376], [2.876, 6.937, 15.407], [7.766, 2.35, 11.734], [1.383, 9.526, 24.091], [8.384, 9.526, 24.089], [10.134, 10.676, 24.52], [8.004, 4.826, 18.18], [10.152, 7.025, 20.909], [8.082, 10.138, 19.76], [8.591, 8.29, 20.391], [6.324, 4.507, 12.925], [8.384, 0.496, 22.702], [3.441, 5.668, 18.699], [1.337, 2.865, 20.343], [10.133, 8.234, 24.458], [1.413, 8.038, 20.424], [10.206, 1.74, 20.8], [8.385, 4.279, 24.089], [5.04, 5.332, 17.215], [10.133, 5.428, 24.518], [1.628, 6.883, 18.731], [1.384, 4.278, 24.095], [3.123, 1.832, 20.868], [6.633, 2.989, 24.46], [3.235, 1.355, 13.576], [1.384, 0.495, 22.701], [1.386, 5.743, 22.702], [3.132, 2.988, 24.466], [10.136, 6.862, 22.989], [4.875, 8.273, 22.506], [4.787, 2.054, 18.788], [4.883, 5.747, 22.701], [6.124, 7.914, 12.785], [1.2, 3.133, 14.423], [10.509, 7.339, 16.614], [2.195, 4.956, 17.202], [10.482, 4.918, 15.989], [8.108, 1.416, 15.792], [8.054, 5.784, 13.975], [4.655, 7.311, 18.666], [10.478, 9.352, 19.914], [4.287, 7.592, 14.007], [1.762, 8.97, 16.227], [6.263, 2.133, 14.835], [6.702, 8.395, 17.519], [8.732, 7.298, 18.598], [8.941, 3.233, 14.499], [6.191, 0.407, 17.092], [2.88, 9.434, 20.234], [6.713, 4.208, 10.644], [1.741, 0.453, 13.052], [2.142, 3.774, 11.75], [3.2, 6.938, 20.85], [7.878, 6.514, 16.146], [5.964, 10.361, 11.985], [9.626, 7.395, 13.239], [10.538, 5.624, 17.77], [8.395, 1.699, 18.184], [3.026, 10.159, 17.427], [6.602, 6.073, 18.084]]}, "run_times": ["melt and quench of 2 cells with the learned potential PET-MAD, 64 runs (170 atoms): 2,102 to 7,234 s each on 4 vCPUs (AMD EPYC, Intel Xeon).", "r²SCAN relaxation, 128 runs (170 atoms): 391 to 4,549 s each on 16 vCPUs (AMD EPYC, Intel Xeon).", "HSE06 single point, 4 runs (170 atoms): 601 to 2,364 s each on 16 vCPUs (AMD EPYC, Intel Xeon)."]}